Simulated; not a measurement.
{"formula": "Cu2MgGeTe4", "space_group": "I-42m", "property": "surface energy and band edges", "of": {"face": "(1 1 2)", "terminations": ["Cu2MgGe, with Te at 0.71 Å beneath it as cut", "3 Te, with Te at 0.22 Å beneath it as cut"]}, "method": {"name": "r²SCAN+rVV10 on a slab", "program": "dft"}, "notes": ["The cut breaks 3.1 Cu–Te (2.56 Å), 1.6 Ge–Te (2.63 Å) and 1.6 Mg–Te (2.79 Å) bonds per nm², for the two new faces together.", "The slab's two sides differ, so its energy and stress are their means, and any pair of numbers is in the order of the terminations.", "The slab is bare and stoichiometric. A learned potential (PET-OMat) chose its cut.", "The values leave out spin–orbit coupling.", "The remaining notes are on the crystal's structure and ground state.", "The ground state's two gaps alone don't show whether spin–orbit coupling has inverted the bands.", "r²SCAN+rVV10 puts Cu's and Ag's filled d levels too high, so such a compound's gap is typically 0.6 to 1.1 eV too narrow, and can close.", "With spin–orbit coupling a gap in r²SCAN+rVV10 is usually too narrow, unless the bands are inverted, so it needn't be nearer the real one than the gap without."], "caution": "Some of these results are doubtful; see the notes after them.", "values": {"mean_surface_energy_J_per_m2": null, "ionisation_energy_eV": null, "electron_affinity_eV": null}, "structure": {"cell": {"a": 6.142, "c": 11.887}, "sites": [["Cu", "4d", 0, 0.5, 0.25], ["Mg", "2a", 0, 0, 0], ["Ge", "2b", 0, 0, 0.5], ["Te", "8i", 0.2379, 0.2379, 0.3636]], "relaxed_in": "r²SCAN+rVV10", "starting_structure": "a calculated one from the Alexandria database", "slab": {"atoms": 40, "thickness_A": 17.5, "surface_cell": {"a": 7.36, "b": 8.69, "gamma": 90.0}}}, "ground_state": {"method": "r²SCAN+rVV10", "program": "dft", "energy_above_hull_meV_per_atom": 31, "magnetic_order": "none"}, "notes_on_the_results": {"notes": ["Those differ slightly, which adds to the error of any difference between the runs, and can by itself fail a check.", "As cut, the slab seems to have an electric field inside, from a polar cut or from charge that passes between its sides, and it wasn't relaxed. Another termination of this face needn't have one. Such a field tilts a slab's levels, and makes its energy depend on its thickness. So its figures are unreliable, and none is given as a value."], "on_the_method": {"known_error": "None applies, since it gives no value."}}, "run_times": {"this_property": ["The learned potential PET-OMat, first guess at the structure, which DFT may not use (8 atoms): 12 s on 4 vCPUs (Intel Xeon).", "The learned potential PET-OMat, screening and relaxations of candidate slabs, 4 runs (at most 128 atoms): from 53 s (1 face) to 5.5 min (13 faces) on 16 vCPUs (AMD EPYC), summing to 8.9 min.", "r²SCAN+rVV10 relaxation in a fixed cell, 4 runs (cell with vacuum): from 58 s (24 atoms, 9 k-points, 6 steps) to 8.7 min (24 atoms, 16 k-points, 5 steps) on 4 vCPUs, summing to 15 min.", "r²SCAN+rVV10 relaxation in a fixed cell (48 atoms, 6 k-points, cell with vacuum, 7 steps): 55 s on 16 vCPUs (AMD EPYC).", "r²SCAN+rVV10 single point, 10 runs: from 20 s (24 atoms, 9 k-points, cell with vacuum) to 13 min (48 atoms, 12 k-points, cell with vacuum) on 4 vCPUs, summing to 28 min.", "r²SCAN+rVV10 single point, 2 runs (40 atoms, cell with vacuum): 4 s (16 k-points) and 6 s (56 k-points) on one H100 GPU.", "r²SCAN+rVV10 single point with band energies, 3 runs (cell with vacuum): from 38 s (32 atoms, 25 k-points, bands at 16 k-points) to 3.2 min (64 atoms, 15 k-points, bands at 14 k-points) on 16 vCPUs (AMD EPYC), summing to 7.0 min.", "HSE06 single point with band energies (8 atoms, 75 k-points, bands at 2 k-points): 26 s on 16 vCPUs (AMD EPYC).", "HSE06 single point, 2 runs: 25 s (8 atoms, 75 k-points) and 8.0 min (24 atoms, 9 k-points, cell with vacuum) on 16 vCPUs (AMD EPYC).", "r²SCAN+rVV10 single point with band energies (8 atoms, 75 k-points, bands at 1 k-point): 10 s on 4 vCPUs (Intel Xeon 6975P-C).", "r²SCAN+rVV10 single point, 11 runs: from 27 s (48 atoms, 6 k-points, cell with vacuum) to 4.3 min (64 atoms, 40 k-points, cell with vacuum) on 16 vCPUs (AMD EPYC), summing to 16 min.", "r²SCAN+rVV10 single point, 3 runs: from 16 s (8 atoms, 128 k-points) to 52 s (16 atoms, 105 k-points) on 4 vCPUs (AMD EPYC), summing to 95 s.", "r²SCAN+rVV10 relaxation in a fixed cell, 4 runs (cell with vacuum, 6 steps): from 69 s (48 atoms, 8 k-points) to 2.2 min (64 atoms, 8 k-points) on 16 vCPUs (AMD EPYC), summing to 6.7 min.", "HSE06 single point, 3 runs (cell with vacuum): from 90 s (24 atoms, 9 k-points) to 12 min (48 atoms, 6 k-points) on 16 vCPUs, summing to 20 min.", "Together these used 21 vCPU-hours and 11 s of an H100.", "These runs were for 5 cuts of its faces together."]}}